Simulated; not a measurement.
{"formula": "Rb2LiUS4", "space_group": "P2/m", "property": "effective masses", "method": {"name": "r²SCAN+rVV10 without spin–orbit coupling or phonons, as the bare bands' conductivity masses, averaged over each edge's carriers at 300 K", "program": "The DFT code and BoltzTraP2 26.3.1"}, "notes": ["A carrier's mass is the harmonic mean over directions.", "The distance to the next band is the least at one k-point, among the states within 0.1 eV of the edge.", "The moments are held in their order, which a real crystal may have lost at 300 K. Another order, even of nearly the same energy, can halve or double a heavy mass.", "Values are capped at 50 mₑ. A heavier mass is only rough, and the interpolation's noise can make it far too light.", "In reality an actinide's 5f bands are much changed by spin–orbit coupling and by correlation, which are left out, so the figures for any edge that is made of them are only a rough guide.", "The remaining notes are on the crystal's structure and ground state.", "A partly filled 5f shell has several states in r²SCAN, and a calculation can end in one that is up to 0.1 eV per atom above the lowest, with another gap and another ranking of the magnetic orders.", "The ground state's moments on uranium are the spins alone, without the orbital moments that spin–orbit coupling brings. The real moments on uranium, and their order, may be quite different, or they may vanish.", "r²SCAN puts the filled 5f levels of uranium too high and the empty ones too low, so the real gap may be much wider than r²SCAN's.", "With spin–orbit coupling a gap in r²SCAN+rVV10 is usually too narrow, so it needn't be nearer the real one than the gap without.", "r²SCAN+rVV10 can choose the wrong magnetic order, or give one to a crystal that really has none."], "caution": "Some of these results are doubtful; see the notes after them.", "structure": {"cell": {"a": 6.699, "b": 4.113, "c": 7.864, "beta": 107.01}, "sites": [["Rb", "1a", 0, 0, 0], ["Rb", "1e", 0.5, 0.5, 0], ["Li", "1f", 0, 0.5, 0.5], ["U", "1g", 0.5, 0, 0.5], ["S", "2m", 0.2535, 0, 0.6891], ["S", "2n", 0.2766, 0.5, 0.3134]], "relaxed_in": "r²SCAN+rVV10", "starting_structure": "a calculated one from the Alexandria database"}, "values": {"electron_mass_mₑ": 27, "electron_masses_by_direction_mₑ": {"along b": 16, "along a": 22, "normal to the ab plane": "over 50"}, "electron_density_of_states_mass_mₑ": 15, "effective_density_of_conduction_states_at_300_K_per_cm3": 1.4e+21, "distance_to_the_next_conduction_band_of_its_spin_eV": 0.0, "hole_mass_mₑ": "over 50", "hole_masses_by_direction_mₑ": {"along b": "over 50", "along a": "over 50", "normal to the ab plane": "over 50"}, "hole_density_of_states_mass_mₑ": 29, "effective_density_of_valence_states_at_300_K_per_cm3": 3.9e+21, "distance_to_the_next_valence_band_of_its_spin_eV": 0.27}, "ground_state": {"method": "r²SCAN+rVV10", "program": "dft", "energy_above_hull_meV_per_atom": 31, "magnetic_order": "antiferromagnetic"}, "notes_on_the_results": {"notes": ["Electrons: 15.8 mₑ along b, 22.1 along a and 500 normal to the ab plane, with a harmonic mean of 27.1. Their density-of-states mass, with all bands and valleys, is 14.8 mₑ. At the edge's own wavevector, the next band of its spin lies 0.35 eV higher. Among the states within 0.1 eV of the edge, that vertical distance falls to zero.", "Holes: 510 mₑ along b, 540 along a and 2600 normal to the ab plane, with a harmonic mean of 720. Their density-of-states mass, with all bands and valleys, is 29.0 mₑ. At the edge's own wavevector, the next band of its spin lies 0.48 eV lower. Among the states within 0.1 eV of the edge, that vertical distance falls to about 0.27 eV.", "The gap of these bands, 1.11 eV, is well under HSE06's, 2.34, so their edges may be other states than the real ones, or have other shapes.", "The magnetic cell is twice as large as the crystal's primitive cell. That folds the bands, so the next band can be the same one, brought from another wavevector."], "on_the_method": {"known_error": "We have no test on magnets or on bands as narrow as its electrons' and holes', whose masses depend strongly on the functional, and whose real carriers often hop as small polarons."}}, "run_times": {"this_property": ["r²SCAN+rVV10 single point with band energies, 5 runs (16 atoms, 105 k-points, spin-polarised): from 20 s (bands at 2 k-points) to 87 s (bands at 320 k-points) on 16 vCPUs, summing to 3.4 min.", "BoltzTraP2, band interpolation and Boltzmann transport (16 atoms, 10 bands, 229 irreducible k-points): 4 s on 4 vCPUs (AMD EPYC).", "Together these used 54 vCPU-minutes."]}}